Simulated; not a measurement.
{"formula": "BaTaNbS6", "space_group": "P3", "property": "piezoelectric response", "method": {"name": "r²SCAN+rVV10, from the Berry phases and stresses of strained cells, the Born charges and the vibrations at Γ, at 0 K, with the response to a field in r²SCAN", "program": "dft", "known_error": "In our tests of r²SCAN on three crystals like wurtzite, d₃₃ was 2 to 20% from the measured one, and a soft crystal's coefficients, or those whose electrons' and atoms' parts largely cancel, can be much further off."}, "notes": ["The coefficients are the independent ones of one domain, in Voigt's notation, with x along a and y in the plane of a and b. e is for a held strain, and d for a free crystal. Both change sign in the inverted crystal.", "The values leave out spin–orbit coupling.", "The remaining notes are on the crystal's structure and ground state.", "The gap in r²SCAN+rVV10 is typically 20 to 30% too narrow, by our tests."], "caution": "The crystal's structure or ground state is in some doubt; see the notes after the results.", "values": {"largest_longitudinal_e_C_per_m2": 0.72, "largest_longitudinal_d_pC_per_N": 16.8, "largest_shear_d_pC_per_N": 21.5, "size_of_hydrostatic_d_pC_per_N": 24.0, "largest_longitudinal_g_mV_m_per_N": 113, "largest_thickness_coupling_k2_percent": 9.5, "largest_shear_thickness_coupling_k2_percent": 2.4, "largest_clamped_film_e31f_C_per_m2": 0.58, "largest_harvesting_figure_GPa": 2.1, "e_C_per_m2": {"e11": -0.23, "e14": -0.02, "e15": 0.17, "e22": -0.01, "e31": -0.66, "e33": -0.72}, "d_pC_per_N": {"d11": -2.2, "d14": -3.3, "d15": 21.0, "d22": -0.5, "d31": -3.6, "d33": -16.8}, "elastic_constants_GPa": {"C11": 85.2, "C12": 37.9, "C13": 12.8, "C33": 37.1, "C44": 6.8, "C14": 0.4, "C15": -5.8}}, "structure": {"cell": {"a": 6.335, "c": 6.305}, "sites": [["Ba", "1a", 0, 0, 0], ["Ta", "1b", "1/3", "2/3", 0.3879], ["Nb", "1c", "2/3", "1/3", 0.4125], ["S", "3d", 0.0043, 0.3545, 0.6054], ["S", "3d", 0.478, 0.4741, 0.1413]], "relaxed_in": "r²SCAN+rVV10", "starting_structure": "a calculated one from the Alexandria database"}, "ground_state": {"method": "r²SCAN+rVV10", "program": "dft", "energy_above_hull_meV_per_atom": 69, "magnetic_order": "none"}, "notes_on_the_results": {"notes": ["The longitudinal e is largest in size along c, at −0.72 C/m². Of that, +0.25 comes from the electrons with the atoms held, and −0.97 from the atoms' shifts, to which the vibration at 58 cm⁻¹ (62% Ba, 23% Ta and 13% S, by kinetic energy) gives −0.63.", "A plate's most nearly longitudinal thickness vibration has a coupling k² of up to 9.5%, with the plate's normal along c. Along it, the static permittivity with the cell held is 14.9, and the stiffness against stretching is 37 GPa. A shear thickness vibration's k² is up to 2.4%, with the normal along (x, y, z) = (−0.58, 0.00, 0.82). Its motion is along (x, y, z) = (0.54, −0.01, 0.84), with an e of 0.27 C/m² in size and a stiffness at zero field of 20.2 GPa. The static permittivity along that normal is 16.8.", "In a film that its substrate holds in the plane, the transverse coefficient e₃₁,f, which is the charge on its faces for a stretch in the plane, is up to 0.58 C/m² in size, with the film's normal along (x, y, z) = (0.36, 0.59, 0.72). With that normal, e₃₁,f is −0.58 C/m² for a stretch along (x, y, z) = (0.88, −0.47, −0.05), against −0.35 for one across that. Of the −0.58, −0.28 comes from the electrons with the atoms held, and −0.30 from the atoms' shifts, to which the vibration at 59 cm⁻¹ (48% Ba and 42% S, by kinetic energy) gives −0.31. The harvesting figure e₃₁,f²/ε is up to 2.1 GPa, with the normal along (x, y, z) = (0.34, 0.55, 0.76), where the film's relative permittivity is 17.9.", "In size, the largest longitudinal d is 16.8 pC/N, along c. The largest voltage coefficient g of a plate with electrodes on its faces, which is d over the free crystal's permittivity, both along its normal, is 113 mV m/N, along c. The largest shear coefficient of any cut is 21.5 pC/N in size, with the field along (x, y, z) = (0.00, 1.00, 0.01), and the shear in a plane that contains the field. The hydrostatic coefficient, which is the polarisation that an equal pressure on all sides gives, is 24.0 pC/N in size. For a field along the polar axis, in whichever sense gives the larger result, the least of the three principal strain coefficients is 3.6 pC/N, so the crystal swells in every direction.", "The remaining notes are on the crystal's structure and ground state.", "The crystal's relaxation moved far from the starting structure."]}, "run_times": {"this_property": ["r²SCAN+rVV10 finite-difference Γ-point phonons with their ground state (9 atoms, 5×5×5 k-mesh): 55 s on 16 vCPUs (AMD EPYC).", "r²SCAN DFPT permittivity and Born charges with their ground state (9 atoms, 5×5×5 k-mesh, further k-points of its own for the field's response): 12 s on 16 vCPUs (Intel Xeon).", "r²SCAN+rVV10 single point with Berry-phase polarisation (9 atoms, 6×6×6 k-mesh): 20 s on 4 vCPUs (Intel Xeon).", "r²SCAN+rVV10 single point with Berry-phase polarisation, 4 runs (9 atoms, 6×6×6 k-mesh): 8 to 24 s each on 16 vCPUs, summing to 63 s.", "Together these used 36 vCPU-minutes."]}}